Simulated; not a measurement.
{"formula": "C8H10MnN12", "space_group": "P-1", "property": "orbital make-up of the electronic states", "method": {"name": "r²SCAN+rVV10, with Löwdin's projections of the states", "program": "our DFT code", "known_error": "In our tests on 61 crystals, our DFT code and VASP agreed within 0.05 eV on a centre and 1 point on a share nine times in ten, but another choice of orbitals often changes a share by 10 to 60% of itself, and typically moves a centre by 0.1 eV, or by 0.3 for an early metal's d and 0.7 for a metal's p."}, "notes": ["Our DFT code projects the states on free atoms' orbitals, made orthogonal by Löwdin's method, and our own script averages over energy, so counts and shares are approximate.", "A shell's centre is the mean energy of the middle 80% of its filled states, over all its element's atoms, and its marks are the means around their 10% and 90% points. Its count includes its share of the bonds, so a formally empty shell has one too.", "What a shell has below the lowest energy that is counted, as in the 2s bands of N, O and F, is left out, so its count can be short.", "Energies are from the valence-band top, and states are counted down to −12 eV. A shell may have gaps between its marks, so its centre is a mean and needn't be a level. Weight in a distant band can pull a mark far out, and the centre too.", "The shares of the highest filled and the lowest empty state are means over any states that are degenerate with them. Those within 0.3 eV can differ, since a flatter band nearby can outweigh that state.", "The rest of the states lies in shells that aren't named, such as most elements' outer s, or in no orbital, as between the atoms. Most metals' empty p shells aren't projected on, so their neighbours' counts and shares take in part of that weight.", "The remaining notes are on the crystal's structure and ground state.", "r²SCAN makes azides too stable beside N₂. So an azide can seem stable though the real one would release energy by giving off N₂.", "Without a U, the gap in r²SCAN+rVV10 of a compound with moments on an open d shell can be several times too narrow.", "r²SCAN+rVV10 can choose the wrong magnetic order, or give one to a crystal that really has none."], "caution": "The crystal's structure or ground state is in some doubt; see the notes after the results.", "values": {"filled_shells": {"Mn 3d": {"electrons_per_atom": 5.2, "centre_eV": -2.27, "lower_mark_eV": -4.9, "upper_mark_eV": -0.3}, "C 2p": {"electrons_per_atom": 2.3, "centre_eV": -6.44, "lower_mark_eV": -9.7, "upper_mark_eV": -2.1}, "N 2p": {"electrons_per_atom": 3.4, "centre_eV": -5.59, "lower_mark_eV": -9.1, "upper_mark_eV": -1.7}, "H 1s": {"electrons_per_atom": 0.5, "centre_eV": -7.63, "lower_mark_eV": -9.7, "upper_mark_eV": -4.9}}, "shares_within_0.3_eV_of_the_valence_band_top_percent": {"Mn 3d": 48, "N 2p": 42, "C 2p": 2, "H 1s": 1, "the rest": 7}, "shares_within_0.3_eV_of_the_conduction_band_bottom_percent": {"N 2p": 53, "C 2p": 37, "Mn 3d": 4, "the rest": 5}, "shares_of_the_highest_filled_state_percent": {"N 2p": 62, "Mn 3d": 36, "the rest": 2}, "shares_of_the_lowest_empty_state_percent": {"N 2p": 52, "C 2p": 34, "Mn 3d": 9, "the rest": 5}, "other_spins_edge_below_the_valence_band_top_eV": 1.21, "other_spins_edge_above_the_conduction_band_bottom_eV": 0.16, "top_and_bottom_have_opposite_spins": true}, "structure": {"cell": {"a": 3.43, "b": 7.633, "c": 12.36, "alpha": 102.11, "beta": 97.06, "gamma": 97.99}, "sites": [["Mn", "1a", 0, 0, 0], ["C", "2i", 0.0245, 0.2989, 0.2138], ["C", "2i", 0.0487, 0.3871, 0.3281], ["C", "2i", 0.1853, 0.0431, 0.265], ["C", "2i", 0.2115, 0.1305, 0.376], ["N", "2i", 0.02, 0.4411, 0.6434], ["N", "2i", 0.0908, 0.1308, 0.1838], ["N", "2i", 0.1444, 0.3001, 0.4088], ["N", "2i", 0.4597, 0.8297, 0.0286], ["N", "2i", 0.4654, 0.3858, 0.8628], ["N", "2i", 0.4952, 0.7194, 0.0837], ["H", "2i", 0.0549, 0.6317, 0.8515], ["H", "2i", 0.07, 0.3938, 0.5632], ["H", "2i", 0.1601, 0.3931, 0.7053], ["H", "2i", 0.2396, 0.9051, 0.2404], ["H", "2i", 0.2883, 0.061, 0.4419]], "relaxed_in": "r²SCAN+rVV10", "starting_structure": "a measured one from the Crystallography Open Database"}, "ground_state": {"method": "r²SCAN+rVV10", "program": "our DFT code", "energy_above_hull_meV_per_atom": 242, "magnetic_order": "ferromagnetic", "kind_of_order_is_decided_in_this_method": false}, "notes_on_the_results": {"notes": ["The remaining notes are on the crystal's structure and ground state.", "The magnetic order is undecided, since the lowest states are too close to rank with confidence."]}, "run_times": {"this_property": ["Our DFT code, r²SCAN+rVV10 single point with density of states (31 atoms, 96 k-points, 680-point k-mesh for the density of states, spin-polarised): 2.1 min on 16 vCPUs (AMD EPYC)."]}}